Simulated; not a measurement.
{"material": "amorphous SiO₂/largely crystalline HfO₂ with an oxide layer of 50% Al and 50% Sn", "family": "dipole layers between amorphous silica and largely crystalline hafnia", "design": {"dopant": "Al", "codopant": "Sn", "share": 50}, "added_cations_1e14_per_cm2": {"Al": 3.63, "Sn": 3.63}, "method": "Learned potentials made this structure. NEP89 quenched the two films, and PET-MAD relaxed them, and then, with every mass set to 25 u, melted the middle of the stack at 5000 K, held it at 3200 K for 4.5 ps, cooled it to 1400 K in 9 ps and then to 100 K, and relaxed it. r²SCAN at 500 eV (PAW, Γ point, dipole correction) then relaxed it for up to 12 steps, towards 0.12 eV/Å. Atoms tagged 0 stayed where the potentials put them, and those tagged 2 moved as one body. The undoped stacks' and crystalline oxides' values were calculated beforehand in the DFT code, with the same PAW files. A threshold shift is the vacuum step of a blank, which is the same stack with a layer of HfO₂, less this stack's.", "check_against_measurements": "This method missed its check: for six elements, differences between mean shifts were 0.32 V off, where 0.25 was allowed and predicting no change gives 0.44. That supports a large change's direction, and not its size. The other quantities are unchecked. Measured with Al alone, in other stacks: +40 mV for each 10¹⁴/cm² (Suarez-Segovia et al., IEEE Electron Device Letters), and +0.12 V for 0.56 nm of its oxide (Zheng et al., IEEE Transactions on Electron Devices, 2022). No measured shift was compared for Sn.", "limits": "There is no silicon channel, gate metal or fixed charge, and the layer was put at the interface by hand. The potentials have no explicit long-range electrostatics. PET-MAD's energies favour large dipoles more than r²SCAN's do, so it probably exaggerates differences between layers. The slab's free faces can set its gap. The melt's height is fixed by an assumed volume for each oxide, which the added thickness mostly repeats.", "note": "This is one small glass. Its step scatters from glass to glass by 0.6 to 1.2 V, depending on the layer, so only the mean of many is a prediction. A state's shares are as the DFT code divides it among the atoms, and another division would give other shares.", "zero_of_the_shifts": "The blank only adds HfO₂ to HfO₂, which should shift nothing, yet its vacuum step lies 0.26 ± 0.05 V from that of the stack with no layer, for an unknown cause. So the zero of these shifts is unsure by about that much, and those from the blank were mostly more negative than the measured ones.", "threshold_shift_of_all_cells_V": {"mean": 0.034, "standard_error": 0.079, "cells": 118, "mean_from_the_stack_with_no_layer": 0.298}, "left_out_of_the_mean_because": "the gap was under 0.2 eV", "r2SCAN": {"vacuum_step_hafnia_less_silica_eV": -0.385, "slab_gap_eV": 0.069, "highest_filled_state_shares": {"O": 0.88, "Si": 0.0, "Hf": 0.03, "Al": 0.0, "Sn": 0.08}, "lowest_empty_state_shares": {"O": 0.77, "Si": 0.01, "Hf": 0.02, "Al": 0.0, "Sn": 0.2}, "threshold_shift_V": -1.292, "largest_force_left_eV_per_angstrom": 0.107, "dopants": {"Al": {"effective_coordination_number": 3.95, "oxygen_bond_angstrom": 1.785, "share_of_its_oxygens_on_Si": 0.43, "share_of_its_oxygens_on_Hf": 0.64}, "Sn": {"effective_coordination_number": 4.42, "oxygen_bond_angstrom": 2.027, "share_of_its_oxygens_on_Si": 0.33, "share_of_its_oxygens_on_Hf": 0.67}}, "Si_O_Si_bridges": 41, "oxygens_on_one_Si": 14, "O_O_bonds": 0}, "structure_from_the_learned_potentials": {"cell_angstrom": [10.5, 10.5, 29.0], "elements": "O O O O Si O O Si Si Si O O Si O O O O Si Si O O O O O Si Si O Si O O O O O Si Si Si O Si Si Si Si O O O O O O Si O O O O O O O O O O Si Si Si O O Si O O Si O O O Si O O O Hf O O Hf O O O Hf O O Hf O Hf Hf O O O O Hf Hf Hf O O O Hf Hf O O O O O O O Hf Hf Hf Hf O O Hf Hf O O O O Hf O O Hf Hf O Hf O Hf O O O Hf O O O O O O Hf O O O O O O Al O O O O O Al O O Sn O O Al Al O Sn Sn O O O Sn", "tags": "0100101111100111011011101001101010000000011100100110101000010000011011102121121212222122211211122112222222111111122211111211211212121212222212111111111111111111111111", "positions_angstrom": [[6.782, 2.084, 7.519], [7.826, 8.458, 10.746], [2.41, 1.189, 8.317], [6.141, 0.869, 5.28], [1.487, 6.44, 12.365], [6.708, 7.78, 6.548], [5.938, 10.094, 11.836], [0.129, 0.886, 11.538], [0.26, 5.425, 9.818], [7.857, 10.138, 14.345], [0.66, 5.116, 13.05], [4.824, 8.987, 5.401], [7.979, 6.825, 6.966], [4.984, 2.133, 11.979], [4.62, 6.187, 9.869], [1.524, 6.114, 10.749], [10.348, 5.186, 8.201], [2.523, 0.342, 9.698], [8.261, 7.141, 9.877], [9.706, 1.882, 7.922], [2.75, 3.555, 12.193], [9.368, 9.815, 14.92], [9.623, 6.462, 10.359], [5.014, 4.557, 7.717], [5.273, 0.826, 11.064], [10.426, 5.354, 6.586], [1.465, 5.712, 6.134], [4.21, 3.534, 11.59], [2.14, 9.315, 9.339], [2.702, 5.34, 8.412], [0.292, 3.952, 10.421], [10.083, 3.88, 6.03], [1.285, 0.243, 15.196], [9.359, 0.531, 8.756], [7.016, 2.098, 5.907], [4.957, 0.007, 6.008], [5.346, 5.989, 5.458], [6.513, 0.741, 8.376], [1.21, 9.049, 8.04], [5.143, 7.518, 6.068], [9.977, 2.309, 6.375], [6.689, 3.276, 15.137], [5.759, 7.43, 11.986], [0.057, 2.273, 12.417], [9.336, 6.486, 6.091], [7.905, 10.429, 8.395], [3.949, 0.273, 10.374], [2.366, 6.455, 7.285], [0.948, 1.643, 6.041], [8.168, 1.034, 13.528], [6.234, 1.264, 9.856], [7.331, 5.355, 7.155], [2.942, 6.422, 13.092], [8.602, 1.874, 5.567], [4.072, 3.585, 9.952], [1.222, 7.476, 7.83], [6.362, 3.542, 5.506], [3.753, 7.246, 6.931], [2.174, 0.802, 6.721], [6.766, 8.713, 11.973], [5.979, 4.816, 6.436], [10.334, 9.829, 8.315], [5.356, 10.391, 7.605], [4.13, 4.898, 9.033], [1.809, 9.721, 6.692], [0.739, 7.806, 12.708], [5.7, 6.095, 11.074], [3.577, 0.885, 5.9], [9.503, 0.765, 10.364], [5.022, 5.735, 15.374], [9.323, 5.696, 18.734], [8.545, 7.534, 8.286], [7.651, 5.51, 21.894], [9.268, 1.456, 16.252], [2.4, 6.629, 22.191], [2.616, 6.661, 20.046], [0.719, 8.601, 17.755], [9.402, 1.377, 22.192], [9.256, 9.256, 20.058], [7.649, 8.036, 21.702], [9.222, 3.365, 14.471], [4.15, 4.045, 23.291], [4.141, 2.789, 21.708], [5.9, 8.002, 23.654], [2.399, 1.38, 22.192], [8.97, 4.138, 18.981], [5.902, 6.628, 22.186], [4.149, 9.294, 23.288], [2.402, 5.195, 23.72], [0.663, 0.592, 18.841], [0.365, 5.912, 18.407], [0.647, 8.035, 21.704], [7.737, 8.156, 19.451], [10.212, 1.398, 14.44], [4.155, 3.323, 19.649], [5.903, 5.194, 23.714], [0.648, 2.786, 21.709], [8.442, 9.217, 17.615], [4.152, 0.351, 19.06], [5.901, 1.378, 22.19], [9.401, 2.75, 23.662], [2.397, 8.002, 23.66], [5.9, 10.442, 23.717], [2.401, 10.444, 23.718], [4.149, 0.263, 21.898], [7.649, 2.786, 21.706], [5.912, 4.083, 20.086], [8.227, 3.23, 16.486], [7.408, 2.887, 19.559], [2.434, 1.785, 16.443], [4.242, 7.807, 19.541], [3.344, 7.421, 17.663], [1.326, 2.945, 17.63], [0.65, 9.291, 23.289], [7.651, 9.29, 23.287], [9.401, 10.44, 23.719], [3.135, 10.404, 17.235], [2.836, 9.368, 19.688], [6.017, 6.985, 20.035], [0.741, 2.463, 19.499], [9.042, 6.576, 20.109], [7.651, 0.261, 21.9], [0.329, 4.645, 15.152], [2.273, 5.542, 18.357], [9.399, 7.999, 23.657], [0.67, 9.392, 19.677], [4.084, 4.704, 18.017], [7.652, 4.044, 23.287], [5.648, 1.507, 20.057], [9.399, 5.193, 23.716], [9.49, 4.768, 16.534], [0.651, 4.042, 23.293], [1.121, 2.814, 15.018], [5.899, 2.753, 23.658], [2.641, 1.569, 20.114], [0.651, 0.259, 21.899], [0.652, 5.508, 21.9], [2.399, 2.753, 23.664], [9.402, 6.627, 22.187], [4.142, 8.038, 21.704], [9.342, 1.892, 20.156], [4.149, 5.512, 21.899], [7.518, 1.662, 17.941], [1.976, 5.444, 16.068], [10.277, 7.395, 15.457], [2.392, 8.817, 17.041], [7.47, 8.868, 13.401], [6.966, 10.408, 15.635], [1.546, 0.995, 10.775], [7.116, 6.022, 10.255], [8.496, 6.834, 17.846], [9.627, 7.998, 16.984], [5.54, 9.338, 19.024], [3.782, 2.849, 15.521], [0.612, 8.896, 14.347], [0.118, 10.38, 12.786], [2.468, 8.328, 15.284], [1.03, 3.675, 11.973], [8.064, 0.301, 16.988], [2.23, 4.09, 19.781], [7.521, 3.099, 13.216], [3.308, 6.52, 15.051], [5.258, 4.773, 11.932], [4.093, 2.096, 17.995], [6.725, 4.017, 17.589], [5.131, 3.986, 16.392]]}, "structure_after_r2SCAN": {"cell_angstrom": [10.5, 10.5, 29.0], "elements": "O O O O Si O O Si Si Si O O Si O O O O Si Si O O O O O Si Si O Si O O O O O Si Si Si O Si Si Si Si O O O O O O Si O O O O O O O O O O Si Si Si O O Si O O Si O O O Si O O O Hf O O Hf O O O Hf O O Hf O Hf Hf O O O O Hf Hf Hf O O O Hf Hf O O O O O O O Hf Hf Hf Hf O O Hf Hf O O O O Hf O O Hf Hf O Hf O Hf O O O Hf O O O O O O Hf O O O O O O Al O O O O O Al O O Sn O O Al Al O Sn Sn O O O Sn", "tags": "0100101111100111011011101001101010000000011100100110101000010000011011102121121212222122211211122112222222111111122211111211211212121212222212111111111111111111111111", "positions_angstrom": [[6.782, 2.084, 7.519], [7.825, 8.446, 10.72], [2.41, 1.189, 8.317], [6.141, 0.869, 5.28], [1.501, 6.513, 12.281], [6.708, 7.78, 6.548], [5.929, 10.068, 11.82], [0.102, 0.93, 11.499], [0.287, 5.436, 9.795], [7.813, 10.146, 14.263], [0.665, 5.181, 12.95], [4.824, 8.987, 5.401], [7.979, 6.825, 6.966], [5.05, 2.133, 11.999], [4.61, 6.171, 9.899], [1.546, 6.186, 10.676], [10.348, 5.186, 8.201], [2.512, 0.346, 9.694], [8.274, 7.121, 9.864], [9.706, 1.882, 7.922], [2.788, 3.548, 12.209], [9.321, 9.895, 14.865], [9.622, 6.43, 10.365], [5.014, 4.557, 7.717], [5.276, 0.812, 11.061], [10.426, 5.354, 6.586], [1.465, 5.712, 6.134], [4.24, 3.528, 11.59], [2.152, 9.317, 9.333], [2.702, 5.34, 8.412], [0.395, 3.961, 10.381], [10.083, 3.88, 6.03], [1.226, 0.328, 15.097], [9.359, 0.531, 8.756], [7.016, 2.098, 5.907], [4.957, 0.007, 6.008], [5.346, 5.989, 5.458], [6.513, 0.741, 8.376], [1.21, 9.049, 8.04], [5.143, 7.518, 6.068], [9.977, 2.309, 6.375], [6.557, 3.292, 15.136], [5.77, 7.403, 11.984], [0.035, 2.324, 12.368], [9.336, 6.486, 6.091], [7.905, 10.429, 8.395], [3.921, 0.315, 10.414], [2.366, 6.455, 7.285], [0.948, 1.643, 6.041], [8.089, 1.049, 13.411], [6.225, 1.263, 9.857], [7.331, 5.355, 7.155], [2.936, 6.484, 13.044], [8.602, 1.874, 5.567], [4.089, 3.581, 9.96], [1.222, 7.476, 7.83], [6.362, 3.542, 5.506], [3.753, 7.246, 6.931], [2.174, 0.802, 6.721], [6.765, 8.688, 11.936], [5.979, 4.816, 6.436], [10.334, 9.829, 8.315], [5.356, 10.391, 7.605], [4.13, 4.898, 9.033], [1.809, 9.721, 6.692], [0.737, 7.874, 12.617], [5.724, 6.077, 11.065], [3.577, 0.885, 5.9], [9.46, 0.793, 10.358], [4.918, 5.715, 15.292], [9.192, 5.681, 18.576], [8.545, 7.534, 8.286], [7.598, 5.46, 21.784], [9.147, 1.558, 16.132], [2.346, 6.579, 22.081], [2.512, 6.697, 19.924], [0.657, 8.532, 17.696], [9.348, 1.328, 22.082], [9.206, 9.188, 19.962], [7.596, 7.986, 21.592], [9.061, 3.446, 14.312], [4.096, 3.995, 23.181], [4.088, 2.739, 21.598], [5.846, 7.952, 23.544], [2.346, 1.33, 22.082], [8.703, 4.128, 18.635], [5.848, 6.578, 22.076], [4.096, 9.244, 23.179], [2.349, 5.145, 23.61], [0.567, 0.5, 18.914], [0.251, 5.731, 18.307], [0.593, 7.986, 21.594], [7.657, 8.137, 19.35], [10.16, 1.475, 14.36], [4.05, 3.306, 19.54], [5.85, 5.144, 23.604], [0.594, 2.736, 21.6], [8.387, 9.267, 17.503], [4.096, 0.343, 18.916], [5.847, 1.328, 22.08], [9.347, 2.7, 23.552], [2.344, 7.952, 23.55], [5.846, 10.392, 23.607], [2.348, 10.394, 23.608], [4.096, 0.213, 21.788], [7.596, 2.736, 21.596], [5.86, 4.102, 19.928], [8.169, 3.325, 16.49], [7.319, 2.79, 19.489], [2.365, 1.749, 16.282], [4.206, 7.792, 19.443], [3.296, 7.414, 17.527], [1.236, 2.784, 17.52], [0.596, 9.241, 23.179], [7.597, 9.24, 23.177], [9.347, 10.391, 23.609], [3.053, 10.407, 17.122], [2.8, 9.354, 19.538], [5.965, 6.96, 19.911], [0.736, 2.408, 19.401], [8.946, 6.495, 19.977], [7.597, 0.211, 21.79], [0.256, 4.797, 15.016], [2.173, 5.585, 18.277], [9.346, 7.949, 23.547], [0.626, 9.249, 19.676], [3.971, 4.724, 17.942], [7.598, 3.994, 23.177], [5.597, 1.51, 19.927], [9.346, 5.143, 23.606], [9.353, 4.896, 16.322], [0.597, 3.992, 23.183], [0.98, 2.934, 14.936], [5.846, 2.703, 23.548], [2.626, 1.555, 19.972], [0.597, 0.209, 21.789], [0.599, 5.458, 21.79], [2.345, 2.703, 23.554], [9.349, 6.577, 22.077], [4.088, 7.988, 21.594], [9.28, 1.948, 20.002], [4.096, 5.462, 21.789], [7.449, 1.652, 17.85], [1.889, 5.496, 15.982], [10.201, 7.456, 15.332], [2.315, 8.815, 16.996], [7.49, 8.846, 13.357], [6.886, 10.452, 15.514], [1.519, 1.005, 10.753], [7.123, 6.006, 10.233], [8.438, 6.879, 17.714], [9.556, 8.057, 16.869], [5.487, 9.331, 18.918], [3.676, 2.831, 15.316], [0.562, 8.957, 14.251], [0.058, 10.426, 12.747], [2.375, 8.393, 15.22], [1.072, 3.697, 11.951], [7.994, 0.33, 16.861], [2.149, 4.071, 19.652], [7.34, 2.993, 13.314], [3.25, 6.601, 15.014], [5.339, 4.731, 11.934], [4.045, 2.116, 17.844], [6.504, 3.946, 17.479], [4.91, 3.966, 16.308]]}, "run_times": ["melt and quench of 2 cells with the learned potential PET-MAD, 64 runs (166 atoms): 2,218 to 4,771 s each on 4 vCPUs (AMD EPYC, Intel Xeon).", "r²SCAN relaxation, 128 runs (166 atoms): 93 to 1,556 s each on 16 vCPUs (AMD EPYC, Intel Xeon).", "HSE06 single point, 4 runs (166 atoms): 420 to 564 s each on 16 vCPUs (AMD EPYC)."]}